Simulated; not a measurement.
{"formula": "V3Ga", "space_group": "Pm-3n", "property": "sound speeds, the Debye temperature, and rough estimates of the thermal conductivity", "method": {"name": "Christoffel's equation for sound, starting from the crystal as relaxed in LAK", "program": "VASP 6.6.1", "run_in": "LAK", "by_quantity": ["Debye temperature, longitudinal speed of sound, transverse speed of sound: LAK, from the elastic constants"], "in_general": "The elastic constants, from strained cells in the ground state's own method, give the speeds and the Debye temperature. Cahill's model gives the conductivity of a glass, and Slack's formula a rough one for the crystal, with no scattering calculated and the anharmonicity guessed from Poisson's ratio. In our test on 51 measured crystals, with r²SCAN's elastic constants, Slack's was typically off by a factor of 2.6, either way. The ground state's own program gives the stresses. Our own scripts fit the elastic constants to them, and apply the published formulas."}, "values": {"longitudinal_sound_speed_of_a_polycrystal_in_km/s": 6.04, "shear_sound_speed_of_a_polycrystal_in_km/s": 3.51, "Debye_mean_of_the_sound_speeds_in_km/s": 3.89, "highest_sound_speed_in_any_direction_in_km/s": 6.26, "lowest_sound_speed_in_any_direction_in_km/s": 3.33, "acoustic_impedance_of_a_polycrystal_in_MRayl": 37.8, "Debye_temperature_from_the_elastic_constants_in_K": 472, "least_lattice_thermal_conductivity_at_300_K_by_Cahill's_model_in_W/(m_K)": 1.04, "lattice_thermal_conductivity_at_300_K_by_Slack's_formula_in_W/(m_K)": null}, "structure": {"cell": {"a": 4.905}, "sites": [["V", "6c", 0.25, 0, 0.5], ["Ga", "2a", 0, 0, 0]], "relaxed_in": "LAK", "starting_structure": "a calculated one from the Materials Project"}, "notes_on_the_results": {"notes": ["Sound, from the elastic constants by VASP's LAK: in a polycrystal 6.04 km/s lengthwise and 3.51 in shear, from a bulk modulus of 126 GPa, a shear modulus of 77.0 GPa and a density of 6.26 g/cm³. Its acoustic impedance is 37.8 MRayl.", "The three waves' speeds in km/s are 6.26, 3.33 and 3.33 along a. Over all directions they range from 3.33 to 6.26.", "Debye temperature: 472 K, from a mean speed of 3.89 km/s, which is over the single crystal's directions and weights the slowest waves most.", "Cahill's model gives 1.04 W/(m K) at 300 K for the conductivity that its lattice would have as a glass, which is roughly the least that it could have.", "In LAK it is a metal, whose electrons carry and scatter heat, so Slack's estimate is left out."]}, "run_times": {"this_calculation": ["The learned potential PET-OMat, finite-difference Hessian to precondition DFT's relaxation, 5 runs (8 atoms): 10 to 11 s each on 4 vCPUs (AMD EPYC), summing to 52 s.", "VASP, LAK relaxation in a fixed cell for the elastic constants, 5 runs (8 atoms, 14×14×14 k-mesh, spin-polarised): from 20 min (2 steps) to 4.6 h (11 steps) on 32 vCPUs, summing to 14 h.", "Together these used 448 vCPU-hours."]}}